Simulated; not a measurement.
{"property": "core-level binding energies and their shifts (XPS)", "surface": "amorphous SiO₂ with 4.1 OH per nm²", "species": "What this step leaves on the surface.", "step": "β-hydride elimination, on amorphous SiO₂ with 4.1 OH per nm²: first SiH(NMe₂)₃ binds at O–H and loses NMe₂ as HNMe₂; and in this step the grafted group's NMe₂ gives a hydrogen to the central atom and leaves", "equation": "O–SiH(NMe₂)₂* → O–SiH₂(NMe₂)* + MeN=CH₂", "notation": "A star marks what is bound to the surface. The atoms before a grafted atom count the surface's hydrogens that its ligands have taken, and it may be bonded to more. NMe₂ is dimethylamido.", "molecules": ["SiH(NMe₂)₃, tris(dimethylamino)silane (3DMAS)"], "structure_from": "r²SCAN+rVV10 in our DFT code relaxed it, after a search with a learned potential. In that functional the step's energy is +2.13 eV, where a negative one is downhill. That doesn't show that the step occurs, and the product may have lower forms.", "series": ["Core levels after a step on several surfaces: first SiH(NMe₂)₃ binds at X–H and loses NMe₂ as HNMe₂; and in this step the grafted group's NMe₂ gives a hydrogen to the central atom and leaves, changing the surface"], "slab": "The slab was cut from a glass that the learned potential PET-MAD-S 1.6 quenched from the melt, and that r²SCAN+rVV10 relaxed to zero stress. Its lower part is held, and the cut bonds there are capped with H or OH. That potential chose which silanols to condense, and annealed the top, and r²SCAN+rVV10 then chose among several forms. Here its cell has 60 O, 30 Si, 19 H, 2 C and N in all, on 1.45 nm², which makes 0.69 of the added species per nm². This is one patch of 1.5 nm² of one glass, whose sites differ from each other and from other patches'. It has strained small rings, and hollows about 5 Å deep. The clean face is metastable, as a rearranged form of a slab of 101 atoms lies about 1.6 eV lower in r²SCAN+rVV10.", "definition": "A binding energy is the energy that takes one electron out of that atom's core shell, with the other electrons relaxed and the nuclei held, as in the main line of an X-ray photoelectron spectrum (XPS). It counts from the clean face's vacuum level, with the substrate's own lines held where they are on the clean face, as spectra are aligned in practice. A measured spectrum counts from the sample's Fermi level, and so lies several eV lower, so it's the distances between the lines here, the substrate's included, that compare with one. A shift is this line less the other, so that a positive one is a higher binding energy. Its initial-state part is the change in the depth of the shell's Kohn–Sham level without a hole, and its final-state part is the rest, which is negative where the hole is better screened. Satellites, multiplets and vibrations are left out.", "method": "Plane-wave PAW DFT in VASP 6.6.1, in r²SCAN, HSE06 and PBEsol, all on that one structure, with a cutoff of 450 eV, real-space projectors, Gaussian smearing of 0.05 eV, the Γ point, and the Coulomb kernel cut off across the vacuum. The PAW files are O, Si_GW, H, C and N_GW. Each energy is the difference of two self-consistent total energies, with and without the hole (ΔSCF). The hole is spherical and has no spin, and the rest of the core is frozen. The runs have no spin. The electron leaves the slab. Our own classical correction turns the thin slab, with a hole in every cell, into a thick solid with one hole. It treats the hole as a charge in a layered dielectric (after Komsa and Pasquarello, Phys. Rev. Lett. 110, 095505, 2013), whose permittivity is the slab's own answer to a field in r²SCAN. With a hole the bands' fillings are held, with few or no empty bands, so VASP's warnings of too few bands and of their order are expected. The energy is minimised until a step gains under 3 meV, or for at most 16 steps (twice, if those still gain over 30), in PBEsol from the ground state's orbitals, and then in each other functional from the last one's. That aims at the state which grows out of the ground state, though where the hole pulls an empty level down, electrons can drift into it. Charges are Bader's, from critic2, and count the hole's own. They're only a rough guide to a shift, since a hole makes its atom's basin swell, and the border between two atoms of one element moves easily. So a species' gain of Bader electrons overstates what the hole draws from the slab, most of all where its atom is bonded to the surface. A bond here is a distance within about 0.4 Å of the sum of two covalent radii. For H that is 0.3 Å, so a line's fragment may be named without an H that bridges to the surface.", "scale": "The calculation gives only differences, so each functional is made to match one measured line of each element, which no shift depends on: Si 2p3/2 at 107.1 eV in SiH4 gas (our estimate from the 107.3 eV that Ozaki et al., 2016 give for Si 2p, which we take for the doublet's centre); N 1s at 405.52 eV in NH3 gas (as given by Jana and Herbert, 2023); C 1s at 290.84 eV in CH4 gas (as given by Wang and Chong, 2025); O 1s at 539.9 eV in H2O gas (as given by Ozaki et al., 2016).", "known_errors": "Our lab check was on OH, water and small molecules on oxides, half of them on TiO₂. r²SCAN missed 14 measured shifts between two lines of one element in one sample by 0.30 eV on average, or 11% of their mean size (HSE06 by 0.31 eV and PBEsol by 0.29 eV), and by 1.1 at most, and had the right sign in 14 of the 14 of 0.2 eV or more. It missed 4 distances between lines of unlike elements by 0.34 eV on average, or 0.16% (HSE06 by 0.26 eV and PBEsol by 0.53 eV), and by 0.5 at most. That met our own marks. It had no case like this one, with such a species on this sort of substrate, so these values' errors may be larger. On the molecules by which we chose the PAW files, r²SCAN's shifts differed on average from those of all-electron PySCF, whose whole core relaxes, by 0.18 eV for Si (7%; 6 molecules; 0.11 eV in the final-state part alone), 0.04 eV for N (1%; 8 molecules; 0.02 eV in the final-state part alone), 0.05 eV for C (1%; 10 molecules; 0.03 eV in the final-state part alone) and 0.03 eV for O (2%; 8 molecules; 0.05 eV in the final-state part alone). In tests on a few insulators and semiconductors, a line moved by 0.03 eV on average and 0.16 at most with the holes twice as far apart, at the same coverage (21 holes, in PBEsol); by 0.03 eV on average and 0.10 at most with a thicker slab (9 holes, in PBEsol); by 0.01 eV on average and 0.08 at most with a finer k-mesh (15 holes, in PBEsol); by 0.03 eV on average and 0.13 at most with a cutoff of 600 eV and exact projectors (9 holes, in r²SCAN). Between our thin slabs of one compound, the distance of the substrate's own lines from each other varies by up to about 0.4 eV (0.7 in SrTiO₃). No shift of a surface species from a free molecule was checked against measurements, and such a one also has the error of the face's vacuum level. The lines are for this coverage, and include the field of the species in the other cells. In three PBEsol tests outside metals, a quarter of the coverage moved a line by 0.14 to 0.37 eV, or 14 to 27% of the species' change to the vacuum level. A line also depends on its structure: bonds 0.02 Å shorter moved one molecule's Hf 4f by 0.22 eV.", "substrate": {"about": "Its own lines are of a hole on one atom near the clean slab's middle, which is only 5 Å under its outermost atoms, moved by their initial-state shifts to the mean of that element's atoms there.", "binding_energy_eV": {"Si 2p3/2": {"r²SCAN": 108.86, "HSE06": 108.91, "PBEsol": 108.59}, "O 1s": {"r²SCAN": 538.2, "HSE06": 538.17, "PBEsol": 538.16}}, "standard_deviation_of_those_atoms'_levels_in_r²SCAN_eV": {"Si": 0.18, "O": 0.16}, "electronic_permittivity_in_the_slab's_middle_in_r²SCAN": 2.3, "change_of_the_vacuum_level_from_the_clean_face's_in_r²SCAN_eV": -0.16}, "lines": [{"line": "Si 2p3/2", "atom": "Si1", "which_is": "Si in C2H8NSi, bonded to 2 H and N, and to O of the surface", "atoms_like_it_with_itself": 1, "bond_lengths_ang": {"H": [1.48, 1.48], "N": [1.75], "surface O": [1.63]}, "height_over_the_clean_face's_outermost_heavy_atom_ang": 0.9, "binding_energy_eV": {"r²SCAN": 107.63, "HSE06": 107.66, "PBEsol": 107.51}, "shifts": [{"from": "the substrate's own line", "eV": {"r²SCAN": -1.23, "HSE06": -1.25, "PBEsol": -1.08}, "initial-state_part_in_r²SCAN_eV": -1.24, "final-state_part_in_r²SCAN_eV": 0.01}, {"from": "free SiH(NMe2)3's Si bonded to H and 3 N", "eV": {"r²SCAN": 1.47, "HSE06": 1.45, "PBEsol": 1.42}, "initial-state_part_in_r²SCAN_eV": 1.72, "final-state_part_in_r²SCAN_eV": -0.25}], "in_r²SCAN": {"bader_charge_without_and_with_the_hole_e": [2.89, 2.52], "species'_gain_of_bader_electrons_with_the_hole": 0.23, "correction_for_the_hole's_images_already_included_eV": 2.44}}, {"line": "N 1s", "atom": "N2", "which_is": "N in C2H8NSi, bonded to 2 C and Si", "atoms_like_it_with_itself": 1, "bond_lengths_ang": {"C": [1.47, 1.47], "Si": [1.75]}, "hydrogen_bonds": ["accepted from O, 1.66 Å from the H"], "height_over_the_clean_face's_outermost_heavy_atom_ang": 0.3, "binding_energy_eV": {"r²SCAN": 404.83, "HSE06": 404.86, "PBEsol": 404.96}, "shifts": [{"from": "free SiH(NMe2)3's N bonded to 2 C and Si", "eV": {"r²SCAN": 1.08, "HSE06": 1.07, "PBEsol": 1.05}, "initial-state_part_in_r²SCAN_eV": 1.66, "final-state_part_in_r²SCAN_eV": -0.58}], "in_r²SCAN": {"bader_charge_without_and_with_the_hole_e": [-1.52, -1.33], "species'_gain_of_bader_electrons_with_the_hole": 0.13, "correction_for_the_hole's_images_already_included_eV": 2.42}}, {"line": "C 1s", "atom": "C3", "which_is": "C in C2H8NSi, bonded to 3 H and N", "atoms_like_it_with_itself": 2, "bond_lengths_ang": {"H": [1.09, 1.09, 1.1], "N": [1.47]}, "height_over_the_clean_face's_outermost_heavy_atom_ang": -0.6, "binding_energy_eV": {"r²SCAN": 291.4, "HSE06": 291.42, "PBEsol": 291.33}, "shifts": [{"from": "free SiH(NMe2)3's C bonded to 3 H and N", "eV": {"r²SCAN": 0.27, "HSE06": 0.28, "PBEsol": 0.21}, "initial-state_part_in_r²SCAN_eV": 0.94, "final-state_part_in_r²SCAN_eV": -0.67}], "in_r²SCAN": {"bader_charge_without_and_with_the_hole_e": [0.36, -0.79], "species'_gain_of_bader_electrons_with_the_hole": 0.07, "range_of_the_like_atoms'_initial-state_shifts_from_this_one_eV": [0.0, 0.14], "correction_for_the_hole's_images_already_included_eV": 2.33}}, {"line": "O 1s", "atom": "O4", "which_is": "surface O bonded to Si, and to Si of the species", "atoms_like_it_with_itself": 1, "bond_lengths_ang": {"Si": [1.61], "species Si": [1.63]}, "height_over_the_clean_face's_outermost_heavy_atom_ang": -0.4, "binding_energy_eV": {"r²SCAN": 538.24, "HSE06": 538.19, "PBEsol": 538.23}, "shifts": [{"from": "the substrate's own line", "eV": {"r²SCAN": 0.03, "HSE06": 0.02, "PBEsol": 0.07}, "initial-state_part_in_r²SCAN_eV": -0.05, "final-state_part_in_r²SCAN_eV": 0.08}], "in_r²SCAN": {"bader_charge_without_and_with_the_hole_e": [-1.62, -0.9], "correction_for_the_hole's_images_already_included_eV": 2.32}}], "agreement_of_the_functionals": {"shifts_whose_sign_they_agree_on": 4, "shifts_whose_sign_they_disagree_on": 0, "other_shifts_within_0.1_eV_of_zero_in_one_or_more": 1, "their_mean_span": "0.07 eV, or 9% of the shifts' mean size"}, "clean_face's_top_atoms'_binding_energies_in_r²SCAN_eV": ["O bonded to H and Si, 0.0 Å deep: 537.80", "O bonded to H and Si, 0.4 Å deep: 538.92", "Si bonded to 4 O, 1.7 Å deep: 108.88", "O bonded to 2 Si, 2.8 Å deep: 538.15"], "structure": {"about": "In Å, with z along the outward normal. The atoms with lines are numbered, and the rest of the species and the slab's nearest atoms follow.", "cell_ang": [[12.048, 0.0, 0.0], [-0.184, 12.041, 0.0], [0.0, 0.0, 23.0]], "atoms": ["Si1 0.00 0.00 0.00", "N2 1.03 1.32 -0.52", "C3 2.11 0.96 -1.45", "O4 -0.37 -0.95 -1.27", "H -1.21 0.62 0.59", "C 1.56 2.07 0.64", "H 2.32 1.50 1.18", "H 0.75 2.32 1.32", "H 2.00 3.01 0.29", "H 1.70 0.43 -2.30", "H 2.88 0.34 -0.97", "H 2.60 1.87 -1.82", "H 0.71 -0.84 0.99", "Si -1.30 -1.15 -2.57", "H 0.11 2.57 -1.11", "O -0.88 -0.03 -3.65", "O -1.05 -2.67 -3.14", "O 2.39 0.02 -4.83", "O -2.85 -0.89 -2.21", "O -0.52 3.36 -1.25", "O 2.16 2.68 -4.42", "H -2.31 3.05 -1.15", "Si 1.75 1.42 -5.39", "Si 2.45 -1.61 -4.90", "O -4.34 0.91 -0.87", "H -4.06 1.84 -0.98", "O 3.39 -2.31 -3.77", "O 0.96 -2.15 -4.66", "Si 1.62 4.23 -4.32"]}, "run_times": ["the ground state of a slab in VASP, in PBEsol and then r²SCAN and then HSE06, with its answer to a field (112 atoms): 725 s on 16 vCPUs (AMD EPYC).", "a core hole of a slab in VASP, in PBEsol and then r²SCAN and then HSE06, 4 runs (112 atoms): 447 to 660 s each on 16 vCPUs (AMD EPYC, Intel Xeon)."]}